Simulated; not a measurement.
{"formula": "FeBO3", "space_group": "Pnma", "property": "magnetocrystalline anisotropy and orbital moments", "method": {"name": "r²SCAN with spin–orbit coupling, in the projected form, by second variation, without the spins' canting", "program": "dft", "known_error": "On insulators with first-row d³ or high-spin d⁵ ions in our tests, it missed the measured anisotropy by up to 0.35 meV per magnetic atom. On eight of those in the DFT code, second variation missed by up to 0.13 meV, which was half of that crystal's measured value, and gave the wrong sign for one with a tiny anisotropy. r²SCAN has no unique form for spins that can tilt. On 60 random magnets with small cells, in the DFT code but with older PAW data and coarser k-meshes, the spin–orbit part in its multicollinear form, which we trust less, differed from the projected form's by a median of 21%, and had the other sign for 6."}, "notes": ["Spin–orbit coupling is added to the collinear state by second variation. In r²SCAN the spin moments within atomic spheres are Fe ±3.92 μB. This calculation leaves out the U, so its moments and gap differ from the ground state's. Without spin–orbit coupling, and on a rough k-mesh, the gap is about 1.7 eV.", "The anisotropy is for 0 K, and includes the dipolar energy. We haven't tested the orbital moments against measurements.", "The remaining notes are on the crystal's structure and ground state.", "In our tests on oxides, the gap in r²SCAN with a U missed measured ones by 0.5 eV on average, and was about as often too wide as too narrow.", "r²SCAN+U can choose the wrong magnetic order, or give one to a crystal that really has none."], "caution": "Some of these results are doubtful; see the notes after them.", "values": {"anisotropy_constant_MJ_per_m3": 0.016, "anisotropy_energy_meV_per_magnetic_atom": 0.0046, "easy_axis": "c", "hard_axis": "a", "direction_is_clear_of_the_known_error": false, "orbital_moments_μB": {"spins along c": {"Fe": 0.016}, "spins along b": {"Fe": 0.015}}}, "structure": {"cell": {"a": 5.654, "b": 7.479, "c": 4.39}, "sites": [["Fe", "4a", 0, 0, 0], ["B", "4c", 0.1303, 0.25, 0.4954], ["O", "4c", 0.0373, 0.25, 0.2081], ["O", "8d", 0.1854, 0.0926, 0.6444]], "relaxed_in": "r²SCAN+U (U = 2.5 eV on Fe)", "starting_structure": "a calculated one from the Open Quantum Materials Database"}, "ground_state": {"method": "r²SCAN+U", "program": "dft", "energy_above_hull_meV_per_atom": 38, "magnetic_order": "antiferromagnetic"}, "notes_on_the_results": {"notes": ["In the calculated order, spins are opposed in all of the Fe–Fe pairs at 3.58 Å and in all at 3.74 Å. The real crystal's pattern can be another.", "The easiest direction comes out as c. Spins along b cost 0.0046 meV per magnetic atom more, and along a, the hardest, 0.0214. The barrier between the first two is K = 0.0159 MJ/m³. K is less than semilocal functionals usually miss by in an insulator, so which direction is easier isn't settled.", "In meV per magnetic atom, the energy along b less that along c is made of −0.0069 from spin–orbit coupling in second variation and +0.0115 from the dipolar fields between the atoms (without a sample's shape). Half the change in each element's spin–orbit energy is Fe −0.0060, B −0.0002, O −0.0010. That splits what two elements cause together equally between them, and would add up to the first part if second order were exact.", "Orbital moments are means over a site's atoms, projected on orthogonalised (Löwdin) atomic orbitals, in second variation, and positive where parallel to the atom's spin.", "The dipolar part is summed over the spin density of the run without spin–orbit coupling. It leaves out each atom's field on itself, taking an atom to be all the points that lie nearest to it. With touching spheres as the atoms, it would be +0.0119 meV per magnetic atom, in place of +0.0115.", "In its projected form, r²SCAN sees the spin density only along the direction that is being tested, so a tilt of the spins away from that direction has no exchange field. Symmetry lets the spins cant when they lie along some of these directions. The projected form leaves out the energy of that canting, which can exceed the whole anisotropy, and reverse its sign. Second variation in the multicollinear form, which includes canting but can also give an ion a false anisotropy, above all one of spin ½, would make the whole energy along b less that along c −0.0247 meV per magnetic atom, in place of +0.0046, and b the easiest direction.", "The finest k-mesh has 512 points, with a smearing of 0.05 eV. The directions are compared by their free energies at that smearing. The PAW data and the cutoff, of 594 eV, are the defaults of the DFT code.", "The remaining notes are on the crystal's structure and ground state.", "The crystal lies 38 meV per atom above another structure of this formula, a measured one (COD 1511131) in space group R-3c."]}, "run_times": {"this_property": ["r²SCAN single point (20 atoms, 64 k-points, spin-polarised): 54 s on 4 vCPUs (Intel Xeon).", "NumPy and SciPy, dipolar sum over the spin density: 22 s on 4 vCPUs (Intel Xeon).", "r²SCAN single point with force-theorem magnetic anisotropy, continued from the converged state, 3 runs (20 atoms, 64 k-points, spin-polarised): from 1.9 min to 7.1 min (512-point k-mesh for the non-self-consistent bands) on 4 vCPUs (Intel Xeon), summing to 16 min.", "Together these used 69 vCPU-minutes."]}}